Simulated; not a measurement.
{"formula": "Cu2GeS3", "space_group": "Imm2", "property": "dilute substitutional solute", "of": {"solute": "Sc"}, "method": {"name": "r²SCAN supercell, relaxed in a fixed cell and corrected for its strain", "program": "dft", "known_error": "In pure non-magnetic metals, plain r²SCAN missed 22 measured heats of solution by 0.13 eV on average and up to 0.5, 32 changes of volume by 0.6 Å³ and up to 3.8, with transition metals' the worst, and 18 bindings with a vacancy by 0.07 eV and up to 0.2, and all three heats at saturation were 0.3 to 0.7 eV too high; no compound was checked."}, "notes": ["One atom of Sc took the place of one of Ge or Cu or S in a supercell of 54 atoms that repeats every 11.1 Å, and the atoms were relaxed in the fixed cell. Each of four unlike sites was calculated.", "An element's sites are numbered in the order in which the structure lists them.", "The remaining notes are on the crystal's structure and ground state.", "r²SCAN puts Cu's and Ag's filled d levels too high, so such a compound's gap is typically 0.6 to 1.1 eV too narrow, and can close."], "caution": "Some of these results are doubtful; see the notes after them.", "values": {"replaces": "Ge", "heat_of_solution_from_its_element_eV": -3.67, "chemical_potential_of_the_replaced_atom_for_that_heat_from_its_element_eV": 0.0, "heat_of_solution_at_saturation_eV": 0.92, "change_of_volume_Å3_per_solute_atom": 7.0}, "structure": {"cell": {"a": 3.748, "b": 11.105, "c": 5.277}, "sites": [["Cu", "4d", 0, 0.3334, 0], ["Ge", "2a", 0, 0, 0.0304], ["S", "2b", 0, 0.5, 0.2591], ["S", "4d", 0, 0.1678, 0.2562]], "relaxed_in": "r²SCAN", "starting_structure": "a calculated one from the Materials Project"}, "ground_state": {"method": "r²SCAN", "program": "dft", "energy_above_hull_meV_per_atom": 11, "magnetic_order": "none"}, "notes_on_the_results": {"notes": ["Its heat of solution on Ge is −3.67 eV, counted from hcp Sc (space group P6_3/mmc, ferromagnetic in r²SCAN, unlike the real metal; the moments lower that metal by about 40 meV per Sc atom), so dissolving it gives off heat. That is for the growth of the host that favours the solute most, with a chemical potential, counted from the element at 0 K, of 0.00 eV for Ge, in equilibrium with elemental Ge. The heat would be −2.23 eV on Cu, −0.56 eV on S1 and 0.02 eV on S2, in the growth that favours each. At saturation the heat on Ge is 0.92 eV, with chemical potentials, counted from the elements at 0 K, of −4.59 eV for Sc and 0.00 eV for Ge, in equilibrium with elemental Ge, solid GeS₂ from the Materials Project and solid Sc₂S₃ from the Materials Project. The higher the heat at saturation, the less dissolves.", "With the Sc on Ge, relaxing moves the nearest atoms: 4 S by 0.06 to 0.24 Å outwards. The Sc ends 0.19 Å off the site, and as nearest neighbours has 4 S at 2.38 to 2.49 Å. By the cell's stress and the host's bulk modulus, each atom of Sc would swell the crystal by 7.0 Å³, or 38% of a mean atom's volume. The Sc has next to no moment.", "On Cu the Sc would change the volume by +20.2 Å³, and has 4 S at 2.42 to 2.50 Å. On S1 it would change the volume by +0.4 Å³, ends 1.32 Å off the site, and has 4 S at 2.79 Å, 2 Cu at 2.92 Å and 2 Ge at 3.04 Å.", "With the Sc on S2, a check fails. Of the 25 atoms over 5.3 Å away, it moves 1 by more than the 0.5 Å that is allowed. The largest such move is Cu's 0.59 Å, so the supercell may be too small for it, or the crystal unstable. That bears only on a much dearer site's figure.", "No site between the atoms was calculated. Each cell was relaxed again after the Sc had been pushed 0.3 Å off its place, so that no symmetry could hold it. That lowered the cell's energy by 0.92 eV for the lone Sc on S2, and the results above are for that form. A lower form may still have been missed. Zero-point motion and the entropy of vibrations are left out.", "Only the neutral solute was calculated. The host's bands only touch or overlap slightly, so the real crystal may have a gap, and a charged solute may then cost less."]}, "run_times": {"this_property": ["Choice of a supercell: 4 s on 16 vCPUs (AMD EPYC).", "r²SCAN single point (6 atoms, 1,296 k-points): 27 s on 4 vCPUs (AMD EPYC).", "r²SCAN single point, 2 runs (6 atoms, 1,296 k-points): 26 s each on 4 vCPUs (AMD EPYC).", "r²SCAN single point, 10 runs (54 atoms): from 28 s (16 k-points, spin-polarised) to 4.0 min (144 k-points) on 16 vCPUs (AMD EPYC), summing to 16 min.", "r²SCAN relaxation in a fixed cell, 13 runs (54 atoms, 16 k-points): from 31 s (5 steps) to 3.3 min (22 steps) on 16 vCPUs (AMD EPYC), summing to 14 min.", "Together these used 8.0 vCPU-hours.", "Its runs, timed or not, include those on the perfect crystal, but not any shared ones behind its elements' energies and its competing phases."]}}